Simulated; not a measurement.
{"formula": "YMg9Ag3", "space_group": "C2/m", "property": "electric field gradients and quadrupole couplings", "method": {"name": "r²SCAN", "program": "dft", "known_error": "In our tests on 74 crystals, 83 quadrupole couplings of various elements lay typically 10% from the measured ones, and within 25% four times in five, though small ones can be far off."}, "notes": ["The gradients are for atoms at rest. Vzz is the tensor's principal value of largest size. A coupling is the size of eQVzz/h, for the isotope's tabulated quadrupole moment Q (Stone, IAEA, INDC(NDS)-0833, 2021). A site's number counts its element's sites in the structure's order."], "caution": "Some of these results are doubtful; see the notes after them.", "structure": {"cell": {"a": 5.628, "b": 14.052, "c": 7.468, "beta": 110.91}, "sites": [["Y", "2a", 0, 0, 0], ["Mg", "2c", 0, 0, 0.5], ["Mg", "8j", 0.0975, 0.3919, 0.2097], ["Mg", "8j", 0.1701, 0.176, 0.3387], ["Ag", "2d", 0, 0.5, 0.5], ["Ag", "4e", 0.25, 0.25, 0]], "relaxed_in": "r²SCAN", "starting_structure": "a calculated one from the Alexandria database"}, "values": {"sites": {"Y": {"Vzz_1e21_V_per_m2": -1.08, "asymmetry": 0.03}, "Mg1": {"Vzz_1e21_V_per_m2": 0.8, "asymmetry": 0.69, "Vzz_axis": "along b", "isotope": "25Mg", "quadrupole_coupling_size_MHz": 3.83, "highest_NQR_line_MHz": 1.07}, "Mg2": {"Vzz_1e21_V_per_m2": 0.89, "asymmetry": 0.7, "Vzz_axis": "at 87° to its shortest bond (to Ag)", "isotope": "25Mg", "quadrupole_coupling_size_MHz": 4.29, "highest_NQR_line_MHz": 1.19}, "Mg3": {"Vzz_1e21_V_per_m2": -0.42, "asymmetry": 0.24, "Vzz_axis": "at 29° to its shortest bond (to Ag)", "isotope": "25Mg", "quadrupole_coupling_size_MHz": 2.04, "highest_NQR_line_MHz": 0.606}, "Ag1": {"Vzz_1e21_V_per_m2": -2.81, "asymmetry": 0.33}, "Ag2": {"Vzz_1e21_V_per_m2": 4.75, "asymmetry": 0.83}}}, "ground_state": {"method": "r²SCAN", "program": "dft", "energy_above_hull_meV_per_atom": 11, "magnetic_order": "none"}, "notes_on_the_results": {"notes": ["At Mg3, a coarser mesh of k-points changes the gradient by 5%.", "At Y, Ag1 and Ag2, a coarser mesh of k-points may change the gradient by up to a quarter, or by 0.04 × 10²¹ V/m² where it is small.", "Where the asymmetry is near 1, Vzz's sign and axis say little."]}, "run_times": {"this_property": ["r²SCAN single point with electric field gradients, 2 runs (13 atoms): 15 s (375 k-points) and 23 s (756 k-points) on 16 vCPUs (AMD EPYC)."]}}